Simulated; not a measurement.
{"formula": "CrIrF6", "space_group": "R-3", "property": "effective masses", "method": {"name": "r²SCAN+U without spin–orbit coupling or phonons, as the bare bands' conductivity masses, averaged over each edge's carriers at 300 K", "program": "The DFT code and BoltzTraP2 26.3.1"}, "notes": ["A carrier's mass is the harmonic mean over directions.", "The distance to the next band is the least at one k-point, among the states within 0.1 eV of the edge.", "A density-of-states mass is that of one band with both spins which would hold as many carriers.", "Spin–orbit coupling on its heavy atoms can change the masses markedly.", "The moments are held in their order, which a real crystal may have lost at 300 K. Another order, even of nearly the same energy, can halve or double a heavy mass.", "These masses can depend strongly on the U, and with the same U two codes differed by a quarter in one of our tests. Real carriers in such a crystal may hop as small polarons, which are left out.", "Coordinates of k are in the reciprocal axes of the conventional cell.", "The remaining notes are on the crystal's structure and ground state.", "In our tests on five chlorides and bromides, the gap in r²SCAN with a U was up to 1.5 eV too narrow. We have tested no fluoride, whose gap may be several eV too narrow.", "With spin–orbit coupling a gap in r²SCAN+U is usually too narrow, so it needn't be nearer the real one than the gap without.", "r²SCAN+U can choose the wrong magnetic order, or give one to a crystal that really has none."], "caution": "Some of these results are doubtful; see the notes after them.", "values": {"electron_mass_mₑ": 3.1, "electron_masses_by_direction_mₑ": {"in the ab plane": 3.1, "along c": 3.1}, "electron_density_of_states_mass_mₑ": 6.2, "effective_density_of_conduction_states_at_300_K_per_cm3": 3.9e+20, "conduction_bottom_at": "zone-boundary point k = (0, 0.5, 1)", "distance_to_the_next_conduction_band_of_its_spin_eV": 0.0, "distance_to_the_conduction_bottom_of_the_other_spin_eV": 0.28, "hole_mass_mₑ": 7.8, "hole_masses_by_direction_mₑ": {"in the ab plane": 7.8, "along c": 8.0}, "hole_density_of_states_mass_mₑ": 4.3, "effective_density_of_valence_states_at_300_K_per_cm3": 2.2e+20, "valence_top_at": "Γ", "distance_to_the_next_valence_band_of_its_spin_eV": 0.09, "distance_to_the_valence_top_of_the_other_spin_eV": 0.16}, "structure": {"cell": {"a": 4.917, "c": 13.553}, "sites": [["Cr", "3a", 0, 0, 0], ["Ir", "3b", 0, 0, 0.5], ["F", "18f", -0.0194, 0.3232, 0.4148]], "relaxed_in": "r²SCAN+U (U = 1 eV on Cr)", "starting_structure": "a calculated one from the Open Quantum Materials Database"}, "ground_state": {"method": "r²SCAN+U", "program": "dft", "energy_above_hull_meV_per_atom": 10, "magnetic_order": "ferromagnetic"}, "notes_on_the_results": {"notes": ["The gap of these bands, 1.95 eV, is well under HSE06's, 3.50, but HSE06 can overstate the gaps of such compounds, so either may be the nearer."], "on_the_method": {"known_error": "We have no test on magnets or on bands as narrow as its electrons' and holes', whose masses depend strongly on the functional and the U, and whose real carriers often hop as small polarons."}}, "run_times": {"this_property": ["r²SCAN+U single point with band energies, 5 runs (8 atoms, 8×8×8 k-mesh, spin-polarised): from 6 s (bands at 114 k-points) to 16 s (bands at 320 k-points) on 16 vCPUs (AMD EPYC), summing to 62 s.", "BoltzTraP2, band interpolation and Boltzmann transport (8 atoms, 10 bands, 388 irreducible k-points): 13 s on 4 vCPUs (AMD EPYC).", "Together these used 17 vCPU-minutes."]}}